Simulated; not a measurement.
{"formula": "Na2CaCuBr5", "space_group": "Cmc2_1", "property": "electric field gradients and quadrupole couplings", "method": {"name": "r²SCAN+rVV10", "program": "dft", "known_error": "In our tests on 74 crystals, 83 quadrupole couplings of various elements lay typically 10% from the measured ones, and within 25% four times in five, though small ones can be far off."}, "notes": ["The gradients are for atoms at rest. Vzz is the tensor's principal value of largest size. A coupling is the size of eQVzz/h, for the isotope's tabulated quadrupole moment Q (Stone, IAEA, INDC(NDS)-0833, 2021). A site's number counts its element's sites in the structure's order.", "The remaining notes are on the crystal's structure and ground state.", "r²SCAN binds monovalent Cu in halides too weakly against divalent Cu and the metal, by 0.3 to 0.5 eV for each Cu atom in our tests against measurement. So it makes the real CuCl, CuBr and CuI unstable, and halides with less Cu too stable.", "r²SCAN+rVV10 puts Cu's and Ag's filled d levels too high, so such a compound's gap is typically 1 to 2 eV too narrow, and can close."], "structure": {"cell": {"a": 4.077, "b": 18.176, "c": 12.904}, "sites": [["Na", "4a", 0, 0.0955, 0], ["Na", "4a", 0, 0.1117, 0.3303], ["Ca", "4a", 0, 0.1993, 0.6403], ["Cu", "4a", 0, 0.4367, 0.2417], ["Br", "4a", 0, 0.041, 0.6433], ["Br", "4a", 0, 0.3059, 0.2978], ["Br", "4a", 0, 0.2974, 0.9853], ["Br", "4a", 0, 0.357, 0.6573], ["Br", "4a", 0, 0.5022, 0.4037]], "relaxed_in": "r²SCAN+rVV10", "starting_structure": "a calculated one from the Alexandria database"}, "values": {"sites": {"Na1": {"Vzz_1e21_V_per_m2": 0.65, "asymmetry": 0.23, "isotope": "23Na", "quadrupole_coupling_size_MHz": 1.63, "highest_NQR_line_MHz": 0.821}, "Na2": {"Vzz_1e21_V_per_m2": 0.49, "asymmetry": 0.19, "isotope": "23Na", "quadrupole_coupling_size_MHz": 1.23, "highest_NQR_line_MHz": 0.617}, "Ca": {"Vzz_1e21_V_per_m2": 0.161, "asymmetry": 0.3, "isotope": "43Ca", "quadrupole_coupling_size_MHz": 0.159, "highest_NQR_line_MHz": 0.034}, "Cu": {"Vzz_1e21_V_per_m2": 1.96, "asymmetry": 0.57, "Vzz_axis": "towards a neighbouring Br", "isotope": "63Cu", "quadrupole_coupling_size_MHz": 10.4, "highest_NQR_line_MHz": 5.49}, "Br1": {"Vzz_1e21_V_per_m2": 12.0, "asymmetry": 0.8, "isotope": "79Br", "quadrupole_coupling_size_MHz": 89.8, "highest_NQR_line_MHz": 49.4}, "Br2": {"Vzz_1e21_V_per_m2": 8.3, "asymmetry": 0.15, "isotope": "79Br", "quadrupole_coupling_size_MHz": 61.9, "highest_NQR_line_MHz": 31.1}, "Br3": {"Vzz_1e21_V_per_m2": -7.22, "asymmetry": 0.07, "isotope": "79Br", "quadrupole_coupling_size_MHz": 53.9, "highest_NQR_line_MHz": 27.0}, "Br4": {"Vzz_1e21_V_per_m2": 2.44, "asymmetry": 0.28, "isotope": "79Br", "quadrupole_coupling_size_MHz": 18.2, "highest_NQR_line_MHz": 9.23}, "Br5": {"Vzz_1e21_V_per_m2": 7.46, "asymmetry": 0.39, "isotope": "79Br", "quadrupole_coupling_size_MHz": 55.7, "highest_NQR_line_MHz": 28.6}}}, "ground_state": {"method": "r²SCAN+rVV10", "program": "dft", "energy_above_hull_meV_per_atom": 39, "magnetic_order": "none"}, "notes_on_the_results": {"notes": ["By Löwdin's projections, Cu's d orbitals hold 9.90 electrons, and dxy + dx²−y² − (dxz + dyz)/2 − dz² is 0.00, with z along the axis of Vzz. These counts move charge from anions to cations, so they compare only between sites with like neighbours, and to about 0.03 electron. A positive imbalance makes Vzz more positive, but uneven p orbitals, which aren't counted, often outweigh it."]}, "run_times": {"this_property": ["r²SCAN+rVV10 single point with electric field gradients (18 atoms, 80 k-points): 20 s on 16 vCPUs (Intel Xeon).", "r²SCAN+rVV10 single point (18 atoms, 80 k-points): 29 s on 16 vCPUs (Intel Xeon).", "Together these used 13 vCPU-minutes."]}}